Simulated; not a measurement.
{"formula": "Sc6Zn2CO", "space_group": "Fm-3m", "property": "optical response and colour of a metal", "method": {"name": "r²SCAN", "program": "dft", "known_error": "In our tests on 21 metals, its reflectance near 633 nm missed the measured one by 4 percentage points in the median, but by 19 to 28 in copper, TiN and AuAl₂, and in an earlier test by 38 in VN."}, "notes": ["The spectrum is that of independent particles, without local fields or spin–orbit coupling. The free electrons' damping isn't calculated, but taken as 0.1 eV. The transitions between bands are smeared by 0.1 eV, and their lifetimes, which would smooth peaks and dips, are left out.", "A reflectance is a flat surface's at normal incidence, and the colour is that of its mirror reflection in daylight. They and ε are means over polarisations. The film is free-standing and has that mean ε, and the sunlight is AM1.5G. The sphere is far smaller than the wavelength, and a value for a range is a mean over photon energy. The dip is the lowest clear local minimum from 390 to 750 nm, and its place is only rough."], "caution": "Some of these results are doubtful; see the notes after them.", "values": {"unscreened_plasma_energy_of_free_electrons_eV": null, "lowest_plasmon_eV": null, "interband_onset_eV": null, "reflectance_percent": {"450 nm": 49, "550 nm": 48, "633 nm": 49, "650 nm": 53}, "permittivity_at_633_nm": {"ε1": 2.4, "ε2": 17}, "dip_in_reflectance": {"wavelength_nm": 400, "reflectance_percent": 39}, "interband_ε2": {"0.5 eV": 26, "0.75 eV": 20, "1 eV": 18, "1.25 eV": 15, "1.5 eV": 13, "2 eV": 15, "3 eV": 9.4, "5 eV": 7.4}, "colour_CIELAB": {"L*": 74, "a*": -2, "b*": -1, "C*": 2}, "sunlight_absorbed_by_an_opaque_piece_percent": 53, "daylight_through_a_10_nm_film_percent": 26, "absorption_of_a_small_sphere_in_water_um2_per_um3": {"400 to 700 nm": 16, "700 to 1350 nm": 4.1}, "mean_interband_ε2_from_800_to_2500_nm": 18}, "structure": {"cell": {"a": 8.839}, "sites": [["Sc", "24e", 0.2488, 0, 0], ["Zn", "8c", 0.25, 0.25, 0.25], ["C", "4a", 0, 0, 0], ["O", "4b", 0.5, 0.5, 0.5]], "relaxed_in": "r²SCAN", "starting_structure": "a calculated one from the Alexandria database"}, "ground_state": {"method": "r²SCAN", "program": "dft", "energy_above_hull_meV_per_atom": 0, "magnetic_order": "none"}, "notes_on_the_results": {"notes": ["In this method it is a semimetal, whose few free carriers depend on how the Fermi level is smeared. Their plasma energy comes out about 0.5 eV, which is too rough to count as a value, and the plasmon gets none either.", "Up to 8 eV, the mean ε₂ of the transitions between bands has local peaks of 26 at 1.8 eV, 10 at 5.2 eV and 6.3 at 6.6 eV. It is already over 1 at 0.3 eV, the lowest energy that is looked at, so no onset is given.", "Between 0.5 and 5 eV, a small sphere of it in water absorbs with its most prominent peak at 4.61 eV, where its cross-section for each volume is 59 μm² per μm³ and ε is −0.06 + 6.5i. The sphere's plasmon needs ε₁ near −3.5 and a small ε₂."]}, "run_times": {"this_property": ["r²SCAN single point with independent-particle optics (10 atoms, 7×7×7 k-mesh, 82 empty bands, k·p interpolation between the k-points): 4.0 min on 4 vCPUs (AMD EPYC)."]}}